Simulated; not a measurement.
{"formula": "CrNi4Zn3", "space_group": "P4/mmm", "property": "plasma frequency and Fermi velocity", "method": {"name": "r²SCAN", "program": "The DFT code and BoltzTraP2 26.3.1", "known_error": "In our tests on 28 metals, its plasma frequencies missed the measured ones by 13% in the median and were mostly too high, most of all in the magnets Fe and FeSn, at 1.7 and 2.6 times the measured."}, "notes": ["BoltzTraP2 interpolated the bands from 4732 irreducible k-points. The sums over the Fermi surface are at 300 K, without spin–orbit coupling. The plasma frequency is Drude's, unscreened. All electrons are taken to have one mean free path λ, which isn't calculated. Correlations that make electrons heavier are left out.", "These are the figures of the magnetic order that is given, and can change much with that order.", "The remaining notes are on the crystal's structure and ground state.", "r²SCAN puts the magnetic metals Cr, Fe and Co too low in energy beside many of their compounds, so one that has been made can seem unstable, most of all where that element is among its competing phases.", "r²SCAN can give a metal moments that are too large, or that the real one lacks, and can choose the wrong order."], "values": {"plasma_frequency_eV": 2.96, "rms_fermi_velocity_1e5_m_per_s": 2.66, "resistivity_times_mean_free_path_1e-16_ohm_m2": 18.4, "lowest_plasma_frequency_eV": 2.93, "highest_plasma_frequency_eV": 2.97, "resistivity_times_mean_free_path_along_best_axis_1e-16_ohm_m2": 17.4, "resistivity_times_mean_free_path_along_worst_axis_1e-16_ohm_m2": 20.7}, "structure": {"cell": {"a": 2.623, "c": 13.508}, "sites": [["Cr", "1a", 0, 0, 0], ["Ni", "2h", 0.5, 0.5, 0.129], ["Ni", "2h", 0.5, 0.5, 0.3762], ["Zn", "1b", 0, 0, 0.5], ["Zn", "2g", 0, 0, 0.2534]], "relaxed_in": "r²SCAN", "starting_structure": "a calculated one from the Alexandria database"}, "ground_state": {"method": "r²SCAN", "program": "dft", "energy_above_hull_meV_per_atom": 13, "magnetic_order": "antiferromagnetic"}, "notes_on_the_results": {"notes": ["The plasma frequency is 2.97 eV in the ab plane and 2.93 along c, with a root mean square of 2.96. On their own k-mesh, these sums have 0.55 states per eV and atom at the Fermi level.", "The resistivity times λ is 17.4 × 10⁻¹⁶ Ω m² in the ab plane and 20.7 along c, with a harmonic mean of 18.4."]}, "run_times": {"this_property": ["r²SCAN single point with band energies, 27 runs (16 atoms, 484 k-points, spin-polarised): from 26 s (bands at 394 k-points) to 2.9 min (bands at 320 k-points) on 16 vCPUs, summing to 32 min.", "BoltzTraP2, band interpolation and Boltzmann transport, 5 runs (16 atoms, 28 bands): from 5 s (56 irreducible k-points) to 29 s (1,805 irreducible k-points) on 4 vCPUs (AMD EPYC), summing to 66 s.", "BoltzTraP2, band interpolation and Boltzmann transport (16 atoms, 28 bands, 4,732 irreducible k-points): 2.2 min on 32 vCPUs (AMD EPYC).", "Together these used 9.7 vCPU-hours."]}}